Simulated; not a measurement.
{"formula": "NbMnRuGe", "space_group": "F-43m", "property": "Mössbauer parameters", "of": {"nucleus": "99Ru"}, "method": {"name": "r²SCAN", "program": "dft", "known_error": "In our tests its isomer shifts missed 11 measured ones by 0.06 mm/s on average, of a range of 1.9."}, "notes": ["The parameters are for atoms at rest. Velocities are for the γ ray of 89.4 keV.", "The isomer shift is against Ru metal, from the density at the nucleus by a straight line that is fitted to the measured shifts of 11 sites. Four of those are complex ions, which we calculated in salts of our own choice."], "structure": {"cell": {"a": 6.043}, "sites": [["Nb", "4a", 0, 0, 0], ["Mn", "4c", 0.25, 0.25, 0.25], ["Ru", "4d", 0.75, 0.75, 0.75], ["Ge", "4b", 0.5, 0.5, 0.5]], "relaxed_in": "r²SCAN", "starting_structure": "a calculated one from the Open Quantum Materials Database"}, "values": {"sites": {"Ru": {"isomer_shift_mm_per_s": -0.35, "quadrupole_coupling_mm_per_s": 0}}}, "ground_state": {"method": "r²SCAN", "program": "dft", "energy_above_hull_meV_per_atom": 156, "magnetic_order": "none"}, "notes_on_the_results": {"notes": ["By Löwdin's projections, Ru's d orbitals hold 7.46 electrons. These counts move charge from anions to cations, so they compare only between sites with like neighbours, and to about 0.03 electron."]}, "run_times": {"this_property": ["r²SCAN single point with electric field gradients, 2 runs (4 atoms): 20 s (19×19×19 k-mesh) and 37 s (26×26×26 k-mesh) on 4 vCPUs (AMD EPYC).", "r²SCAN single point (4 atoms, 16×16×16 k-mesh): 15 s on 4 vCPUs (AMD EPYC).", "Together these used 4.8 vCPU-minutes."]}}